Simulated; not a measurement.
{"formula": "Na4CuAuAs2", "space_group": "C2/m", "property": "phonon spectrum", "method": {"name": "harmonic phonons by finite displacements in r²SCAN", "program": "The DFT code for the forces and phonopy 4.13 for the interpolation, with our own scripts for the force constants and sums", "known_error": "In our tests of r²SCAN on insulators without moments, the highest optical frequency at Γ, without any longitudinal shift, was typically 1.3% from the measured one (91 crystals) and the entropy at 298 K 1.2% (62), with nine in ten within about 6 and 4%, but one soft polar mode was 30% too low."}, "notes": ["The force constants are from frozen waves at 6 distinct wavevectors, on a superlattice that is at least 10 Å across.", "The LO–TO splitting is from Born charges and ε∞ found by perturbation theory with r²SCAN.", "The optical frequencies at Γ are without the shift of the longitudinal modes.", "The sums over the modes are given whether or not the crystal survives to each temperature, and leave out anharmonicity and thermal expansion.", "An instability between the calculated wavevectors could be missed, as could a weak one to a uniform strain.", "The Debye temperature is that of a Debye spectrum with the same mean frequency, and can lie far from the usual one, which rests on the sound waves.", "Wavevectors q are in the reciprocal axes of the conventional cell. After ≡ comes the shortest equivalent one.", "The values leave out spin–orbit coupling.", "The remaining notes are on the crystal's structure and ground state.", "With spin–orbit coupling a gap in r²SCAN is usually too narrow, so it needn't be nearer the real one than the gap without."], "caution": "Some of these results are doubtful; see the notes after them.", "values": {"has_imaginary_modes": false, "highest_frequency_cm-1": 284, "optical_frequencies_at_gamma_cm-1": [66, 74, 90, 101, 103, 117, 119, 125, 131, 132, 140, 145, 149, 172, 179, 180, 181, 188, 194, 224, 274], "highest_longitudinal_frequency_at_gamma_cm-1": 284, "frequencies_at_zone_boundary_cm-1": {"q = (0, 0, 1/2)": [40, 51, 52, 75, 76, 89, 96, 100, 110, 115, 116, 124, 142, 143, 146, 148, 172, 181, 183, 185, 191, 198, 231, 276], "q = (1, 0, 0) ≡ (0, 1, 0)": [42, 42, 54, 64, 80, 82, 91, 102, 111, 122, 131, 132, 141, 143, 157, 159, 160, 163, 177, 188, 201, 211, 224, 272], "q = (1/2, 1/2, 0)": [45, 48, 56, 82, 86, 90, 96, 101, 106, 119, 121, 132, 138, 145, 149, 151, 162, 164, 181, 196, 198, 205, 213, 280], "q = (1/2, 1/2, 1/2)": [49, 51, 66, 69, 78, 99, 104, 105, 107, 112, 114, 126, 129, 134, 150, 152, 165, 176, 180, 184, 205, 211, 220, 272], "q = (1, 0, 1/2)": [52, 55, 77, 81, 83, 86, 101, 108, 112, 117, 118, 122, 129, 134, 157, 160, 162, 169, 169, 184, 201, 204, 223, 273]}, "dispersion_cm-1": {"(ζ, 0, 0)": {"ζ = 0": [0, 0, 0, 66, 74, 90, 101, 103, 117, 125, 129, 131, 140, 145, 149, 151, 172, 179, 181, 183, 188, 198, 224, 283], "ζ = 1/4*": [6, 29, 40, 64, 78, 89, 100, 106, 113, 116, 127, 133, 142, 146, 149, 150, 167, 177, 180, 184, 190, 203, 221, 283], "ζ = 1/2*": [29, 46, 56, 62, 89, 89, 97, 101, 102, 120, 128, 135, 135, 146, 152, 159, 162, 166, 179, 188, 198, 206, 216, 280], "ζ = 3/4*": [46, 48, 50, 63, 85, 85, 90, 98, 112, 120, 128, 132, 140, 152, 156, 156, 157, 166, 176, 188, 200, 213, 216, 276], "ζ = 1": [42, 42, 54, 64, 80, 82, 91, 102, 111, 122, 131, 132, 141, 143, 157, 159, 160, 163, 177, 188, 201, 211, 224, 272]}, "(0, ζ, 0)": {"ζ = 0": [0, 0, 0, 67, 73, 90, 101, 104, 117, 119, 126, 131, 132, 140, 149, 152, 172, 180, 181, 188, 194, 209, 224, 274], "ζ = 1/4*": [13, 15, 34, 71, 74, 94, 99, 107, 109, 125, 125, 129, 132, 140, 150, 154, 164, 177, 184, 187, 194, 211, 224, 274], "ζ = 1/2*": [27, 29, 50, 74, 83, 89, 93, 108, 115, 121, 125, 130, 132, 141, 153, 157, 157, 167, 181, 193, 194, 213, 224, 273], "ζ = 3/4*": [37, 39, 53, 72, 79, 87, 90, 104, 114, 123, 128, 132, 139, 141, 156, 157, 158, 163, 179, 190, 199, 212, 224, 272], "ζ = 1": [42, 42, 54, 64, 80, 82, 91, 102, 111, 122, 131, 132, 141, 143, 157, 159, 160, 163, 177, 188, 201, 211, 224, 272]}, "(0, 0, ζ)": {"ζ = 0": [0, 0, 0, 66, 74, 90, 103, 110, 117, 119, 125, 131, 132, 140, 145, 149, 172, 179, 181, 183, 188, 208, 224, 276], "ζ = 1/8*": [11, 19, 28, 65, 74, 90, 103, 112, 112, 119, 129, 129, 132, 132, 148, 152, 174, 177, 181, 184, 189, 205, 225, 276], "ζ = 1/4*": [23, 36, 52, 61, 74, 90, 101, 105, 114, 121, 122, 125, 131, 133, 149, 159, 170, 177, 184, 186, 191, 200, 228, 276], "ζ = 3/8*": [34, 47, 56, 70, 75, 89, 97, 102, 113, 114, 120, 125, 136, 138, 147, 159, 167, 180, 183, 189, 190, 198, 230, 276], "ζ = 1/2": [40, 51, 52, 75, 76, 89, 96, 100, 110, 115, 116, 124, 142, 143, 146, 148, 172, 181, 183, 185, 191, 198, 231, 276]}}, "density_of_states": {"bin_width_cm-1": 20, "percent_of_modes": [0, 2, 9, 8, 9, 15, 13, 12, 10, 8, 8, 2, 0, 4, 0]}, "mean_frequency_cm-1": 135, "mean_frequency_by_element_cm-1": {"Na": 145, "Cu": 138, "Au": 76, "As": 145}, "debye_temperature_of_the_mean_frequency_K": 260, "widest_gap_cm-1": 41, "branch_groups": [{"branches": 23, "range_cm-1": [0, 231], "kinetic_energy_percent": {"Na": 52, "As": 24, "Au": 13, "Cu": 10}}, {"branches": 1, "range_cm-1": [272, 284], "kinetic_energy_percent": {"Cu": 59, "As": 37}}], "zero_point_energy_meV_per_atom": 25.2, "vibrational_free_energy_meV_per_atom": {"50 K": 24, "100 K": 19, "200 K": -5, "298 K": -40, "600 K": -190, "1000 K": -450}, "vibrational_entropy_J_per_K_mol_atoms": {"50 K": 5.3, "100 K": 15.0, "200 K": 29.4, "298 K": 38.8, "600 K": 55.8, "1000 K": 68.5}, "isochoric_heat_capacity_J_per_K_mol_atoms": {"50 K": 9.6, "100 K": 18.1, "200 K": 22.8, "298 K": 23.9, "600 K": 24.7, "1000 K": 24.9}, "isochoric_specific_heat_at_298_K_J_per_g_K": 0.381, "mean_on_site_force_constant_N_per_m": {"Na": 30, "Cu": 92, "Au": 99, "As": 110}, "rms_displacement_along_one_axis_at_298_K_Å": null, "rms_displacement_along_one_axis_at_0_K_Å": null, "rms_displacement_by_axis_at_298_K_Å": null}, "structure": {"cell": {"a": 7.168, "b": 8.799, "c": 5.432, "beta": 91.37}, "sites": [["Na", "8j", 0.1483, 0.3235, 0.2533], ["Cu", "2a", 0, 0, 0], ["Au", "2c", 0, 0, 0.5], ["As", "4i", 0.2791, 0, 0.2313]], "relaxed_in": "r²SCAN", "starting_structure": "a calculated one from the Open Quantum Materials Database"}, "ground_state": {"method": "r²SCAN", "program": "dft", "energy_above_hull_meV_per_atom": 0, "magnetic_order": "none"}, "notes_on_the_results": {"notes": ["No mode is imaginary at the wavevectors that were calculated. Between them the interpolation dips to 3i cm⁻¹ in a few modes, which is probably its own error.", "The zone's boundary is listed only where a wave doubles the cell. The softest mode there has 85% of its kinetic energy on Au, and moves the atoms mostly along b. Au moves furthest.", "The displacements are unsettled and may be far off, and the sums at 50 to 200 K are less sure than the rest, since they rest on the longest waves, which the interpolation makes too soft.", "The dispersion's lines are in the reciprocal axes of the conventional cell, and run from Γ up to the wave that doubles the primitive cell. A point with * is interpolated, which is least sure for the lowest branches, and can make a real mode imaginary. At ζ = 0 the longitudinal modes have their shift for that direction. Here the interpolation may well make the lowest modes too soft.", "The remaining notes are on the crystal's structure and ground state.", "At its size, the gap in r²SCAN is typically 20 to 40% too narrow, by our tests, and can be under half the real one."]}, "run_times": {"this_property": ["r²SCAN single point (8 atoms, 288 k-points): 18 s on 4 vCPUs (AMD EPYC).", "r²SCAN single point, 68 runs: from 7 s (8 atoms, 288 k-points) to 43 s (16 atoms, 144 k-points) on 16 vCPUs, summing to 23 min.", "r²SCAN DFPT permittivity and Born charges with their ground state (8 atoms, 144 k-points, 624-point k-mesh for the density and further k-points of its own for the field's response): 2.5 min on 16 vCPUs (Intel Xeon).", "phonopy, phonon spectrum and thermal properties from given force constants (8 atoms): 2 s on 4 vCPUs (AMD EPYC).", "phonopy, phonon density of states from given force constants (8 atoms): 2 s on 4 vCPUs (AMD EPYC).", "phonopy, phonon dispersion from given force constants (8 atoms): 1 s on 4 vCPUs (AMD EPYC).", "Together these used 6.8 vCPU-hours."]}}